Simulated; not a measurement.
{"formula": "Na5Ti2S6", "space_group": "C2/c", "property": "electric field gradients and quadrupole couplings", "method": {"name": "r²SCAN", "program": "dft", "known_error": "In our tests on 74 crystals, none a known magnet or with a U, 83 quadrupole couplings lay typically 10% from the measured ones, but small ones can be far off, and in four salts with nearly degenerate d orbitals Fe's Mössbauer splittings were mostly 1.6 to 3 times too large."}, "notes": ["The gradients are for atoms at rest. Vzz is the tensor's principal value of largest size. A coupling is the size of eQVzz/h, for the isotope's tabulated quadrupole moment Q (Stone, IAEA, INDC(NDS)-0833, 2021). A site's number counts its element's sites in the structure's order.", "The gradients are those of the magnetic state, whose order, uneven filling of the orbitals or slight distortion can give a site a gradient or an asymmetry that the structure's symmetry forbids. Where it makes a site's atoms differ, the largest is given. An NQR line leaves out the hyperfine field of that order, which would split it.", "The remaining notes are on the crystal's structure and ground state.", "r²SCAN can choose the wrong magnetic order, or give one to a crystal that really has none."], "caution": "Some of these results are doubtful; see the notes after them.", "values": {"sites": {"Na1": {"Vzz_1e21_V_per_m2": 0.77, "asymmetry": 0.9, "Vzz_axis": "at 77° to its shortest bond (to S)", "isotope": "23Na", "quadrupole_coupling_size_MHz": 1.93, "highest_NQR_line_MHz": 1.09}, "Na2": {"Vzz_1e21_V_per_m2": 1.08, "asymmetry": 0.91, "Vzz_axis": "towards a neighbouring S", "isotope": "23Na", "quadrupole_coupling_size_MHz": 2.72, "highest_NQR_line_MHz": 1.53}, "Na3": {"Vzz_1e21_V_per_m2": 0.94, "asymmetry": 0.6, "Vzz_axis": "at 63° to its shortest bond (to S)", "isotope": "23Na", "quadrupole_coupling_size_MHz": 2.37, "highest_NQR_line_MHz": 1.26}, "Ti": {"Vzz_1e21_V_per_m2": -2.47, "asymmetry": 0.16, "isotope": "49Ti", "quadrupole_coupling_size_MHz": 14.8, "highest_NQR_line_MHz": 3.16}, "S1": {"Vzz_1e21_V_per_m2": -1.54, "asymmetry": 0.87, "isotope": "33S", "quadrupole_coupling_size_MHz": 2.59, "highest_NQR_line_MHz": 1.45}, "S2": {"Vzz_1e21_V_per_m2": 1.52, "asymmetry": 0.76, "isotope": "33S", "quadrupole_coupling_size_MHz": 2.54, "highest_NQR_line_MHz": 1.39}, "S3": {"Vzz_1e21_V_per_m2": 1.25, "asymmetry": 0.31, "isotope": "33S", "quadrupole_coupling_size_MHz": 2.1, "highest_NQR_line_MHz": 1.07}}}, "structure": {"cell": {"a": 12.045, "b": 6.948, "c": 15.277, "beta": 99.77}, "sites": [["Na", "4e", 0, 0.1621, 0.25], ["Na", "8f", 0.0754, 0.2552, 0.0153], ["Na", "8f", 0.1529, 0.3792, 0.7276], ["Ti", "8f", 0.2227, 0.3777, 0.423], ["S", "8f", 0.0467, 0.4806, 0.3726], ["S", "8f", 0.1502, 0.0091, 0.6567], ["S", "8f", 0.2236, 0.0401, 0.4276]], "relaxed_in": "r²SCAN", "starting_structure": "a calculated one from the Alexandria database"}, "ground_state": {"method": "r²SCAN", "program": "dft", "energy_above_hull_meV_per_atom": 34, "magnetic_order": "ferromagnetic", "kind_of_order_is_decided_in_this_method": false}, "notes_on_the_results": {"notes": ["Where the asymmetry is near 1, Vzz's sign and axis say little.", "The remaining notes are on the crystal's structure and ground state.", "The magnetic order is undecided, since the lowest states are too close to rank with confidence.", "The gap depends on the order: in r²SCAN and on the same k-points, another state, with opposed spins and no net moment, has a gap that is 0.11 eV wider.", "Without a U, the gap in r²SCAN of a compound with moments on an open d shell can be several times too narrow."]}, "run_times": {"this_property": ["r²SCAN single point with electric field gradients (26 atoms, 72 k-points, spin-polarised): 64 s on 16 vCPUs (Intel Xeon)."]}}